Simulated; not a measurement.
{"compound": "Tl(acac)", "formula": "C5H7O2Tl", "g_per_mol": 303.5, "ligands_with_charges_guessed_from_their_bond_lengths": {"acac": "CC(=O)C=C(C)[O-], bound by 2 O"}, "crystal": "The start is a measured structure (at 223 K, 2004, doi:10.1021/om034167n; COD 4060235). As it's used here, it's in Iba2 and is made of molecules, with 4 C5H7O2Tl in a primitive cell.", "method": "Plane-wave PAW DFT in VASP 6.6.1, at 520 eV, without spin–orbit coupling. rev-vdW-DF2 relaxed the crystal, with its cell and in its starting symmetry unless a mode at Γ proved clearly unstable, and the free molecule. r²SCAN-D4, r²SCAN+rVV10 and, in all but the dearest crystals, PBE0-D4 are single points on those structures. The compound is taken to stay this crystal and to evaporate whole: melting, other crystal forms, the loss of a ligand and decomposition weren't calculated, so a value doesn't show that it can be sublimed. Each molecule is in a cube that keeps it over 9 Å from its images, with a dipole correction. The crystal's k-mesh is 3×2×2 for its energies, in a primitive cell of 5.5×11.0×12.0 Å. PBE0's exact exchange is cut off at 7 Å in both phases. No larger or smaller molecule was tried in the vapour. Every method shares rev-vdW-DF2's harmonic vibrations. The crystal has no thermal expansion or disorder, which overstates the entropy of sublimation and the pressure. The gas is ideal, with one conformer and any mirror image. Above its melting point the real pressure is the liquid's, which is lower. The vibrations come from finite differences, of 0.015 Å in the gas and 0.015 Å in the crystal, in a cell of 180 atoms at one k-point, with Phonopy and no dipole–dipole correction. Imaginary modes count as real, and none as under 8 cm⁻¹. By our own approximation, each group that can turn has a weak further spring, so that its entropy tends to a free rotor's and doesn't grow without limit.", "known_errors": ["In a check against measurements, rev-vdW-DF2 met our marks for enthalpies and temperatures, but missed our mark for changes between like compounds. They're mostly halides, carbonyls, cyclopentadienyls and β-diketonates, with no amide or alkoxide. Some vibrations, single points and gases' shapes were redone after its first scores.", "On 69 measured crystals the enthalpy's mean error was 13% in rev-vdW-DF2, 13% in r²SCAN-D4, 19% in r²SCAN+rVV10 and 11% in PBE0-D4, with biases of +8%, +3%, +17% and +3%. Part of that is the measurements', as two of one compound differ by 13% on average, in the 39 that have several. In rev-vdW-DF2 the change between 92 like pairs was off by 14 kJ/mol (81% of its mean size), with the right sign in 40 of the 53 changes of 10 kJ/mol or more.", "On 29, the kelvins at which a measured pressure is reached were off by 8%, 12%, 8% and 12%, in that order of methods, and the pressures by a mean 1.0, 1.6, 1.0 and 1.7 powers of ten. For the 16 metal-organics, hypothetical packings included, log10 of the calculated pressure over the measured one averaged +1.2, +1.9, +0.1 and +2.4, and 9 M(acac)3's entropies of sublimation were 12 to 20% too high, which r²SCAN+rVV10's high enthalpies offset.", "Hypothetical packings were off by 24% in 25 enthalpies and 15% in 6 temperatures, in rev-vdW-DF2. The worst temperature, ZrBr4's, was off by -44%.", "A second DFT program, our DFT code, repeated 44 early crystals' static energies on the same structures. It differed by a mean 1.5% in r²SCAN+rVV10, but was always lower in rev-vdW-DF2: by 4 to 7% for compounds with carbon, and by up to 18% for halides.", "In small crystals, 680 eV (six tested) or finer grids (five) moved the static energies by 0.6% at most. Another 3 Å on the least vacuum and the mesh's least repeat (eleven) moved them by up to 0.3%, or 2% in SbI3. A larger cell for the vibrations moved six crystals' entropies by up to 1.6%, and their lowest optical modes by up to 7%, but in 39 whose first cell had forces of over 0.04 eV/Å it moved the entropy by up to 6%, and in 17 of those a low mode by 10 to 58%. ", "For a random 30 early molecules of over 35 atoms, a longer search of the gas's shapes, from another seed, gained at most 0.6 kJ/mol (0.3% of the static energy). "], "spin": {"net_unpaired_electrons": "0", "about": "No other spin of the crystal's own molecule was calculated."}, "sublimation": [{"change": "Tl(acac), crystal → Tl(acac), gas", "static_energy_kJ_per_mol": {"rev-vdW-DF2": 102.7, "r²SCAN-D4": 109.0, "r²SCAN+rVV10": 117.8, "PBE0-D4": 113.3, "range": "15.1 kJ/mol, 14% of their mean size"}, "enthalpy_at_298_K_kJ_per_mol": {"rev-vdW-DF2": 97.7, "r²SCAN-D4": 104.0, "r²SCAN+rVV10": 112.8, "PBE0-D4": 108.4, "range": "15.1 kJ/mol, 14% of their mean size"}, "entropy_at_298_K_and_1_bar_J_per_mol_K": 196, "zero_point_change_kJ_per_mol": -2.9}], "vapour_pressure_over_the_crystal": {"°C": [25, 75, 125, 175], "log10_Pa": {"r²SCAN-D4": [-3.0, -0.4, 1.6, 3.1], "r²SCAN+rVV10": [-4.5, -1.7, 0.4, 2.0], "PBE0-D4": [-3.7, -1.0, 1.0, 2.5]}, "K_at_which_it_is_133_Pa_(1_Torr)": {"rev-vdW-DF2": 390, "r²SCAN-D4": 416, "r²SCAN+rVV10": 452, "PBE0-D4": 433, "range": "62 K, 15% of their mean size"}}, "parts_of_the_first_static_energy_kJ_per_mol": {"parting_the_rigid_molecules_in_rev-vdW-DF2": 120.3, "their_relaxing_in_the_gas_in_rev-vdW-DF2": -17.7, "the_D4_term_of_r²SCAN-D4": 44.9, "the_D4_term_of_PBE0-D4": 93.5}, "in_rev-vdW-DF2": {"mean_bonds_Å": {"measured": {"Tl–O": 2.52}, "relaxed_crystal": {"Tl–O": 2.548}, "gas": {"Tl–O": 2.378}}, "crystal": {"density_g_per_cm3": 3.24, "short_contacts_between_molecules_Å": {"C···H": 2.59, "H···H": 2.2, "C···C": 3.43, "Tl···Tl": 3.77}, "lowest_optical_modes_at_Γ_cm-1": "25 27 29 34 36 39 40 42 44 45 47 61", "space_group": "Iba2", "hall_symbol": "I 2 -2c", "cell_Å_and_degrees": [11.028, 20.618, 5.473, 90.0, 90.0, 90.0], "fractional_sites": "Tl 0.1173 0.7601 0.7285; O 0.1184 0.6793 0.3788; O 0.2917 0.6805 0.8012; C 0.2491 0.5940 0.5200; C 0.1590 0.6215 0.3663; C 0.3081 0.6226 0.7218; C 0.1057 0.5788 0.1690; C 0.3980 0.5816 0.8626; H 0.2740 0.5439 0.4802; H 0.0071 0.5744 0.1976; H 0.1455 0.5299 0.1642; H 0.1183 0.6026 0.9906; H 0.4862 0.6067 0.8721; H 0.4114 0.5333 0.7818; H 0.3654 0.5762 0.0522"}, "gas": {"Tl(acac)": {"search": "The learned potential OrbMol-v2 relaxed 16 shaken starts, with any groups turned, and no other isomer tried. DFT relaxed the shape that it has in the crystal's start, and the potential's lowest. They ended within 0.3 kJ/mol.", "ligand_atoms_at_bonding_distance": "Tl has 2 O", "dipole_D": 0.19, "symmetry_within_0.3_Å": {"symmetry_number": 2}, "lowest_modes_cm-1": "68 80 85 91 152 153 169 218 381 390 519 543", "structure_Å": "Tl 0.641 0.485 0.599; O -1.691 0.273 0.183; O 0.616 -1.085 -1.187; C -1.738 -1.315 -1.624; C -2.315 -0.443 -0.677; C -0.370 -1.588 -1.832; C -3.824 -0.316 -0.645; C 0.007 -2.571 -2.920; H -2.435 -1.842 -2.275; H -4.187 -0.589 0.357; H -4.322 -0.944 -1.395; H -4.100 0.737 -0.810; H 0.671 -2.071 -3.643; H -0.863 -2.979 -3.449; H 0.584 -3.397 -2.476"}}}, "notes_on_the_results": {"doubts": ["In the gas Tl–O is over 6% from the crystal's length, so the molecule's own bonding changes as it leaves."]}, "run_times": ["r²SCAN single point on a molecule, to choose its spin, in VASP (15 atoms): 52 s on 16 vCPUs (AMD EPYC).", "rev-vdW-DF2 relaxation of a crystal and its cell in VASP (60 atoms): 688 s on 16 vCPUs (AMD EPYC).", "rev-vdW-DF2 force constants of a crystal by finite differences in VASP, 2 runs (180 atoms): 3,829 to 4,905 s each on 16 vCPUs (AMD EPYC).", "phonons and free energies from the force constants, in Phonopy (60 atoms): 2 s on 4 vCPUs (AMD EPYC).", "single points on a crystal, up to r²SCAN+rVV10, in VASP (60 atoms): 348 s on 16 vCPUs (Intel Xeon).", "single points on a crystal, up to PBE0, in VASP (60 atoms): 4,739 s on 16 vCPUs (Intel Xeon).", "rev-vdW-DF2 single point on a molecule in its crystal's shape, in VASP (15 atoms): 80 s on 16 vCPUs (AMD EPYC).", "a search of a molecule's shapes, with the learned potential OrbMol-v2 (15 atoms): 18 s on 8 vCPUs (AMD EPYC).", "rev-vdW-DF2 relaxation of a molecule in VASP, 2 runs (15 atoms): 165 to 303 s each on 16 vCPUs (AMD EPYC).", "rev-vdW-DF2 force constants of a molecule by finite differences in VASP (15 atoms): 1,280 s on 16 vCPUs (Intel Xeon).", "single points on a molecule, up to r²SCAN+rVV10, in VASP (15 atoms): 192 s on 16 vCPUs (Intel Xeon).", "single points on a molecule, up to PBE0, in VASP (15 atoms): 111 s on 16 vCPUs (Intel Xeon)."]}